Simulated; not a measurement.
{"formula": "Ir2In2B", "space_group": "Immm", "property": "relaxed structure and formation energy", "method": {"name": "r²SCAN", "program": "our DFT code", "known_error": "On alloys and other crystals with few anions or none in our tests, it missed measured formation enthalpies by 0.05 eV per atom and volumes by 1.5% on average. Its competing phases and elements may have used one too. Put on one zero, their energies agreed within 0.13 meV per atom in nine of ten, but about one magnetic run in fifty ended in another state."}, "notes": ["A learned potential took the relaxation's first steps, and DFT finished it. No distortion of lower symmetry was looked for, except any that an order of spins or orbitals brings, so the crystal may be unstable against one.", "The values with spin–orbit coupling rest on a further run, with no atom moved. All the others leave it out. In our tests on six compounds, our DFT code and VASP differed by 0.01 eV per atom on average in the coupling's effect on the formation energy.", "The hull is built from a list of measured and predicted phases of these elements, in the same method. Most of those were relaxed by a learned potential and then loosely by DFT, which in a few left the potential's cell as it was.", "In our tests the cohesive energies of 22 transition metals missed by 0.4 eV per atom on average, and a compound carries its elements' errors in proportion.", "The states at the Fermi level are averaged over about 0.1 eV.", "Our list of phases has no other structure of this formula, so none was compared."], "values": {"formation_energy_eV_per_atom": -0.288, "energy_above_hull_meV_per_atom": 0, "cohesive_energy_eV_per_atom": 5.34, "band_gap_eV": 0.0, "states_at_fermi_level_per_eV_per_atom": 0.29, "unenhanced_sommerfeld_coefficient_mJ_per_K2_per_mol_of_atoms": 0.69, "density_g_per_cm3": 13.02, "volume_Å3_per_atom": 15.94, "magnetic_order": "none", "formation_energy_with_spin_orbit_eV_per_atom": -0.267, "band_gap_with_spin_orbit_eV": 0.0, "states_at_fermi_level_with_spin_orbit_per_eV_per_atom": 0.3, "dimensions_of_bonding": 3, "is_polar": false, "nearest_neighbours_Å": {"Ir–B": 2.12, "Ir–In": 2.83}, "neighbours": {"Ir": "2 B at 2.12 Å (103° apart), 2 Ir at 2.65 and 2.95 Å and 6 In (4 at 2.83 and 2 at 2.87 Å)", "In": "6 Ir (4 at 2.83 and 2 at 2.87 Å), 4 B (2 at 3.04 and 2 at 3.30 Å) and 6 In (2 at 3.32 and 4 at 3.35 Å)", "B": "4 Ir at 2.12 Å and 4 In at 3.04 Å [BIr₄ square, angles 77 to 103°]"}, "lowest_mixture_of_other_formulas": [{"formula": "Ir3In3B", "space_group": "P-62m", "share_of_atoms": 0.622, "formation_energy_eV_per_atom": -0.304, "structure_is_from": "our own calculations"}, {"formula": "Ir4B5", "space_group": "P2_1/m", "share_of_atoms": 0.2, "formation_energy_eV_per_atom": -0.238, "structure_is_from": "our own calculations"}, {"formula": "IrIn3", "space_group": "Pnma", "share_of_atoms": 0.178, "formation_energy_eV_per_atom": -0.269, "structure_is_from": "the Materials Project"}], "energy_above_that_mixture_meV_per_atom": -4}, "structure": {"cell": {"a": 3.318, "b": 5.597, "c": 8.583}, "sites": [["Ir", "4g", 0, 0.2365, 0], ["In", "4i", 0, 0, 0.2963], ["B", "2b", 0, 0.5, 0.5]], "relaxed_in": "r²SCAN", "before_relaxation": {"source": "a guess, made by putting other elements into another crystal's structure, and relaxing or resizing it with learned potentials", "space_group": "Immm", "cell": {"a": 3.273, "b": 5.644, "c": 8.561}, "sites": [["Ir", "4g", 0, 0.2376, 0], ["In", "4i", 0, 0, 0.2949], ["B", "2b", 0, 0.5, 0.5]]}}, "notes_on_the_results": {"notes": ["The formation energy is relative to fcc Ir, tetragonal In and α-rhombohedral B.", "The relaxed crystal is itself among the listed phases, one built by analogy with a form of Ir₂In₂Ga.", "No lower state came from starting with parallel spins."]}, "run_times": {"relaxation_and_ground_state": ["The learned potential PET-MAD, first guess at the structure, which DFT may not use (5 atoms): 12 s on 4 vCPUs (AMD EPYC).", "Our DFT code, r²SCAN single point, 5 runs (5 atoms): from 7 s (135 k-points, spin-polarised) to 14 s (1,152 k-points) on 4 vCPUs (AMD EPYC), summing to 49 s.", "Our DFT code, r²SCAN relaxation (5 atoms, 576 k-points, 6 steps): 15 s on 4 vCPUs (AMD EPYC).", "Our DFT code, r²SCAN relaxation (5 atoms, 1,152 k-points, 5 steps): 9 s on 16 vCPUs (AMD EPYC).", "Our DFT code, r²SCAN single point with band energies (5 atoms, 576 k-points, bands at 408 k-points): 22 s on 4 vCPUs (AMD EPYC).", "Our DFT code, r²SCAN single point with density of states (5 atoms, 324 k-points, 2,592-point k-mesh for the density of states): 16 s on 4 vCPUs (AMD EPYC).", "Our DFT code, r²SCAN+SOC single point with density of states (5 atoms, 324 k-points, 2,592-point k-mesh for the density of states): 21 s on 16 vCPUs (AMD EPYC).", "Together these used 16 vCPU-minutes."]}}